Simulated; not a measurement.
{"formula": "HfFeNi4", "space_group": "F-43m", "property": "Bader charges", "method": {"name": "r²SCAN, with Bader's analysis of the density", "program": "our DFT code", "known_error": "In our tests on over 100 crystals, our DFT code's and VASP's mean charges of an element differed by 0.01 e in the median, and by about 0.3 e at most, in perchlorates, where our DFT code's match a calculation with all the electrons."}, "notes": ["A Bader charge is not an oxidation state: in a salt it's usually smaller, and in an alloy it also counts how the atoms share the space.", "Our own script averages the atoms' charges, and gives any maximum of the density on a bond between two like atoms of a non-metal or metalloid to those atoms.", "Electrons between the atoms, as in an electride, count as an atom's unless the density has a maximum there.", "The values leave out spin–orbit coupling.", "The remaining notes are on the crystal's structure and ground state.", "r²SCAN puts the magnetic metals Cr, Fe and Co too low in energy beside many of their compounds, so one that has been made can seem unstable, most of all where that element is among its competing phases.", "r²SCAN can give a metal moments that are too large, or that the real one lacks, and can choose the wrong order."], "structure": {"cell": {"a": 6.674}, "sites": [["Hf", "4a", 0, 0, 0], ["Fe", "4c", 0.25, 0.25, 0.25], ["Ni", "16e", 0.624, 0.624, 0.624]], "relaxed_in": "r²SCAN", "starting_structure": "a calculated one from the Alexandria database"}, "values": {"mean_charges_e": {"Hf": 1.67, "Fe": 0.29, "Ni": -0.49}, "mean_basin_volumes_Å3": {"Hf": 12.7, "Fe": 12.7, "Ni": 12.2}}, "ground_state": {"method": "r²SCAN", "program": "our DFT code", "energy_above_hull_meV_per_atom": 86, "magnetic_order": "ferromagnetic"}, "run_times": {"this_property": ["Our DFT code, r²SCAN single point with Bader charges (6 atoms, 11×11×11 k-mesh, spin-polarised): 62 s on 4 vCPUs (AMD EPYC)."]}}